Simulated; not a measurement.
{"film": "amorphous In–Sn oxide (In:Sn = 5:1)", "defect": "one added H", "series": "Added H atoms in amorphous In–Sn oxide (In:Sn = 5:1), from site to site", "method": "Plane-wave PAW DFT in our DFT code, at the one k-point (¼, ¼, ¼) and at the film's own fixed lattice. r²SCAN found the structures, with the middle of a smooth cutoff at 330 eV in the searches and then at 540 eV. HSE06, DD-PBE0 and HISS are single points at those structures, at 510 eV. DD-PBE0 has 1/ε∞ = 0.242 of exact exchange, by the film's calculated ε∞, and HISS is a double range-separated hybrid. An even number of electrons was relaxed without spin, and then tested for a lower magnetic state in r²SCAN, but in the hybrids only at saddles with a narrow gap. \"HSE06, relaxed\" is no single point, but has each structure converged again in HSE06. At each charge DFT relaxed starting structures about the site, and for a full shell that stayed there a learned potential proposed more. The lowest form at the site was taken, which needn't be the lowest in the cell. Where hops were searched, it then settled, step by step, into any lower minimum that it reaches with its electrons kept, either over less than 0.2 eV or, if that minimum is no hop away, by a way no higher than its lowest hop. Values are for the settled form unless they say otherwise. H was searched throughout one sphere, of radius 3.5 Å about an O, so its forms lie at different places. At +1 it's a hydroxyl. At −1 it was searched as H⁻ on metal, and separately as a hydroxyl beside two electrons that metals trap within 4.2 Å of the H, and a level takes the lower of those in each method unless it says otherwise. That second search mostly began by drawing two metals together as the O between them made way, or by making room for a lone pair on any Sn, Sb or Ge. It had no learned potential, hops or settling, so how fast its form arises is unknown, and charge 0 wasn't started from it. A hop moves an O or H by over 1.5 Å to another site, or changes what an H is bonded to. It keeps any trapped electrons at every minimum and saddle on its way, and in r²SCAN has a barrier back of at least 0.15 eV. Its barrier is r²SCAN's highest saddle over the start, with no zero-point energy or correction for images. Where it has several, those within 0.1 eV of that one were tested too, and some lower ones, as where its prefactor is large. Its rate adds the waiting time over any of them that lengthens the wait by a quarter or more in some method. An untested one may still be the slowest. A rate is along that one way, and counts no time in any minimum but the start. A hop's end may fall further. A single hop may be undone, so these aren't the activation energies of diffusion. Climbing-image nudged elastic bands (NEBs) ran towards the likeliest neighbouring minima. A saddle was sought at each hump, and any that converged was relaxed down both sides, until saddles, or NEBs with no hump, joined the two ends, or a few rounds had run. The lowest hops found are given, with each sort of end in turn. Rates are from harmonic transition-state theory with quantum modes and no thermal expansion, times Skodje and Truhlar's tunnelling factor for a parabolic barrier. A prefactor is one saddle's rate divided by exp(−barrier/kT), so it includes the zero-point energy, which the barrier leaves out. Every method's rate has r²SCAN's prefactor, in which any other mode within 15 cm⁻¹ of zero counts as 15. The modes are the whole cell's, at the lower cutoff. Structures and charges are r²SCAN's. A metal counts as bonded to O and to H within 2.65 and 2.45 Å for In and 2.6 and 2.35 Å for Sn. A bond to O is broken or made if it passes that by 0.15 Å on both sides. Coordinates are in Å from the O, the vacant site, the H or the middle of two H.", "film's_making": "The film is modelled by 6 cubic and periodic cells of 155 atoms, with no surface and no hydrogen of their own. They're fully oxidised (In at +3, Sn at +4), so no cation dopes them, and they have no carriers. A learned potential cooled each from a melt, at 30 K/ps from 1,900 to 700 K, at no pressure. Its cations began mixed at random, and cells so small can't show whether they would separate. 3 more of this film's cells were dropped for beginning to crystallise. r²SCAN relaxed the cells to zero pressure, though a cube keeps a shear stress, mostly of 1 to 2 GPa, and aged them: it put a vacancy (neutral, and +2) or a proton at each O, or a hydride beside each metal atom, relaxed, undid that and relaxed again, and kept forms that were over 0.04 eV lower with no O–O or metal–metal bond. A wider search can still find lower ones. A sputtered or ALD film isn't made so, and its structure may differ.", "known_errors": "A random sample of defects was repeated, across some tens of amorphous oxides of In or Sn with various other cations. At the same structures, 55 r²SCAN barriers differed in VASP by 0.04 eV (root mean square; 5% of their mean). Against the RPA at the same structures, 227 barriers differed by 14% of their mean in r²SCAN, 8% in HSE06, 7% in DD-PBE0 and 18% in HISS (root mean squares). On average r²SCAN's were 7% lower, and HISS's 7% higher. The following tests are of the same methods in amorphous In–Ga–Zn oxides, and not in this film. At 34 sites r²SCAN's search was repeated with twice the effort and another seed. Of their 50 lowest barriers, 37 stayed within 0.05 eV. The rest moved by a median of 24%, and three several-fold, mostly as the defect began in another form. At the full cutoff and with opposite finite differences, 12 hops' r²SCAN prefactors moved by 0.08 of a decade (root mean square; 20%), but the harmonic approximation itself wasn't tested. Converged again in cells eight times as large, in r²SCAN at the lower cutoff, 61 barriers moved by 0.10 eV (root mean square; 12% of their mean), and most where the defect rearranges the film widely. Nine more had saddles whose filled level lay over r²SCAN's conduction edge or within 0.3 eV of it, and at least four of those ionised. Even with their electrons kept at the defect, the nine fell by 25% on average (17% in HSE06 at those structures), and two by over 75%. ", "lab_check": "Nothing that this method gives for defects in this film has been checked against measurements. Against six measured amorphous oxides with Sn or Mg, HSE06's gaps were on average 31% too narrow, and HISS's and DD-PBE0's 12 and 15% off (root mean squares). What follows is of the same method in oxides of In, Ga and Zn alone. We found no measurement of single hops in a film, or of H⁻'s, so only H⁺'s long-range diffusion was tested. For H⁺ in crystalline In₂O₃, HSE06's diffusivity at 450 °C was 6 times the measured one, within our bar of 30 times, but its activation energy was 44% (0.21 eV) too high, which misses our bar of 25%. In amorphous InGaZnO₄, HSE06's diffusivity (a geometric mean of eight cells) was off from four measured ones by a factor of 12 (from the logarithms' root mean square), within the bar of 30, being about 12 times too low at 100 °C and 19 times too high at 400. Its activation energy was 54% (0.44 eV) over the slope through those four, which misses the bar of 25%, and the other methods' were 46 to 68% over. The search was widened after the first comparison, in which HSE06 had a factor of 14 and 61%. The four are from one study, by way of a later paper's figure, of films rich in H whose ratio we took to be 1:1:1, and don't lie on one line: deuterium's slope up to 200 °C is 0.89 eV, and H's from 300 °C is 1.29. In crystalline ZnO, where we set no bar as measured slopes disagree, HSE06's diffusivity at 300 °C was about 85 times two measured ones, which traps may lower. Models of films' anneals and transistors' drift that were built on like calculations have missed their tests against measurements.", "cell": {"atoms": "In50 Sn10 O95", "side_Å": 12.67, "film's_density_g/cm³": 6.92}, "site": "cell 4, site 73, an O that was chosen at random, apart from its cell's others", "charges": [{"charge": "+1", "start": {"hydrogen_is": "a hydroxyl", "hydrogen": [{"nearest_O_Å": 0.978, "next_O_Å": 2.0, "between_those_O_Å": 2.78, "nearest_O's_metals": "In at 2.21 Å (6 O), In at 2.32 Å (7 O), In at 2.57 Å (6 O)", "Bader_charge_e": 0.61}]}, "search": "15 relaxations at neighbouring places, 44 NEBs and 48 saddles, after pooling with another search in this cell", "hops": [{"hop": "the proton moves to another O", "saddles_on_the_way": 1, "H_moves_Å": [1.24], "film's_change": {"furthest_move": "O by 0.76 Å", "move_over_0.5_Å": "3 O and 1 In", "bonds_broken": "4 In–O", "bonds_made": "3 In–O"}, "saddle": {"its_unstable_mode_moves_most": "H", "hydrogen": [{"nearest_O_Å": 1.189, "next_O_Å": 1.27, "between_those_O_Å": 2.43, "nearest_O's_metals": "In at 2.21 Å (6 O), In at 2.24 Å (5 O), In at 2.40 Å (6 O)", "Bader_charge_e": 0.63}], "imaginary_wavenumber_cm⁻¹": 939}, "end": {"hydrogen_is": "a hydroxyl", "hydrogen": [{"nearest_O_Å": 0.973, "next_O_Å": 2.43, "between_those_O_Å": 3.28, "nearest_O's_metals": "Sn at 2.14 Å (5 O), In at 2.19 Å (5 O), In at 2.58 Å (6 O)", "Bader_charge_e": 0.61}]}, "end_over_the_start_eV": {"r²SCAN": -0.07, "HSE06": -0.05, "DD-PBE0": -0.05, "HISS": -0.05, "HSE06, relaxed": -0.04}, "barrier_eV": {"HSE06": 0.27, "DD-PBE0": 0.27, "HISS": 0.32, "HSE06, relaxed": 0.27}, "barrier's_range_across_methods": {"eV": 0.09, "percent_of_their_mean": 31}, "zero-point_change_eV": -0.12, "rates": {"100 °C": {"prefactor_THz": 45.0, "log10_of_the_rate_per_second": {"r²SCAN": 10.4, "HSE06": 10.1, "DD-PBE0": 10.1, "HISS": 9.3, "HSE06, relaxed": 9.9}, "range_in_decades": 1.2, "H's_rate_over_D's": 4.9}, "250 °C": {"prefactor_THz": 12.0, "log10_of_the_rate_per_second": {"r²SCAN": 10.8, "HSE06": 10.5, "DD-PBE0": 10.5, "HISS": 10.0, "HSE06, relaxed": 10.4}, "range_in_decades": 0.8, "H's_rate_over_D's": 3.1}, "400 °C": {"prefactor_THz": 6.1, "log10_of_the_rate_per_second": {"r²SCAN": 11.0, "HSE06": 10.8, "DD-PBE0": 10.8, "HISS": 10.4, "HSE06, relaxed": 10.7}, "range_in_decades": 0.6, "H's_rate_over_D's": 2.4}}}, {"hop": "the proton moves to another O", "saddles_on_the_way": 1, "H_moves_Å": [1.62], "film's_change": {"furthest_move": "In by 0.67 Å", "move_over_0.5_Å": "1 In", "bonds_broken": "1 In–O", "bonds_made": "1 In–O"}, "saddle": {"its_unstable_mode_moves_most": "H", "hydrogen": [{"nearest_O_Å": 1.245, "next_O_Å": 1.29, "between_those_O_Å": 2.47, "nearest_O's_metals": "In at 2.10 Å (6 O), Sn at 2.17 Å (6 O), In at 2.55 Å (7 O)", "Bader_charge_e": 0.61}], "atoms_within_3.5_Å_of_the_moving_H_xyz": "H 0.00 0.00 0.00; O -0.70 -0.98 0.32; O 0.38 1.23 0.06; In -0.78 0.97 1.97; O 2.15 -0.53 -1.64; In -2.71 -0.59 -0.17; O -2.37 1.58 0.38; In -1.12 2.64 -0.89; O 2.58 -1.21 1.35; O 0.84 -3.04 -0.78; O 0.01 -0.45 3.24; Sn -0.89 -3.14 0.32; In 1.95 1.59 -2.23; In 2.36 2.20 1.01; Sn 2.62 -2.09 -0.41", "imaginary_wavenumber_cm⁻¹": 1372}, "end": {"hydrogen_is": "a hydroxyl", "hydrogen": [{"nearest_O_Å": 0.975, "next_O_Å": 2.32, "between_those_O_Å": 2.7, "nearest_O's_metals": "In at 2.16 Å (6 O), Sn at 2.22 Å (6 O), In at 2.57 Å (7 O)", "Bader_charge_e": 0.61}]}, "end_over_the_start_eV": {"r²SCAN": -0.11, "HSE06": -0.03, "DD-PBE0": -0.04, "HISS": 0.01}, "barrier_eV": {"HSE06": 0.75, "DD-PBE0": 0.75, "HISS": 0.85, "HSE06, relaxed": 0.77}, "barrier's_range_across_methods": {"eV": 0.17, "percent_of_their_mean": 22}, "zero-point_change_eV": -0.14, "rates": {"100 °C": {"prefactor_THz": 310.0, "log10_of_the_rate_per_second": {"r²SCAN": 5.2, "HSE06": 4.3, "DD-PBE0": 4.3, "HISS": 3.0, "HSE06, relaxed": 4.2}, "range_in_decades": 2.2, "H's_rate_over_D's": 9.9}, "250 °C": {"prefactor_THz": 40.0, "log10_of_the_rate_per_second": {"r²SCAN": 7.0, "HSE06": 6.4, "DD-PBE0": 6.4, "HISS": 5.4, "HSE06, relaxed": 6.2}, "range_in_decades": 1.6, "H's_rate_over_D's": 3.9}, "400 °C": {"prefactor_THz": 17.0, "log10_of_the_rate_per_second": {"r²SCAN": 8.1, "HSE06": 7.6, "DD-PBE0": 7.6, "HISS": 6.8, "HSE06, relaxed": 7.5}, "range_in_decades": 1.2, "H's_rate_over_D's": 2.8}}, "notes": ["At the end, relaxing in HSE06 led to another structure, with a move of 0.6 Å, so that has no value."]}, {"hop": "the proton moves to another O", "saddles_on_the_way": 3, "H_moves_Å": [3.85], "film's_change": {"furthest_move": "In by 0.84 Å", "move_over_0.5_Å": "1 In and 1 O", "bonds_broken": "3 In–O", "bonds_made": "1 In–O"}, "saddle": {"its_unstable_mode_moves_most": "H", "hydrogen": [{"nearest_O_Å": 1.137, "next_O_Å": 1.28, "between_those_O_Å": 2.37, "nearest_O's_metals": "In at 2.20 Å (5 O), In at 2.22 Å (6 O), In at 2.31 Å (6 O)", "Bader_charge_e": 0.6}], "imaginary_wavenumber_cm⁻¹": 572}, "end": {"hydrogen_is": "a hydroxyl", "hydrogen": [{"nearest_O_Å": 0.978, "next_O_Å": 1.83, "between_those_O_Å": 2.81, "nearest_O's_metals": "In at 2.15 Å (5 O), In at 2.18 Å (6 O), In at 2.38 Å (6 O)", "Bader_charge_e": 0.59}]}, "end_over_the_start_eV": {"r²SCAN": 0.28, "HSE06": 0.22, "DD-PBE0": 0.22, "HISS": 0.11, "HSE06, relaxed": 0.24}, "barrier_eV": {"HSE06": 0.7, "DD-PBE0": 0.72, "HISS": 0.63, "HSE06, relaxed": 0.72}, "barrier's_range_across_methods": {"eV": 0.15, "percent_of_their_mean": 21}, "zero-point_change_eV": -0.06, "other_saddles_that_slow_it": [{"over_r²SCAN's_highest_eV": {"r²SCAN": -0.01, "HSE06": 0.08, "DD-PBE0": 0.06, "HISS": 0.16}, "imaginary_wavenumber_cm⁻¹": 65, "zero-point_change_eV": 0.01, "prefactor_THz": {"100 °C": 0.87, "250 °C": 0.97, "400 °C": 1.0}}], "rates": {"100 °C": {"prefactor_THz": 0.9, "log10_of_the_rate_per_second": {"r²SCAN": 1.1, "HSE06": 1.4, "DD-PBE0": 1.3, "HISS": 1.2, "HSE06, relaxed": 1.1}, "range_in_decades": 0.3, "H's_rate_over_D's": 2.1}, "250 °C": {"prefactor_THz": 0.43, "log10_of_the_rate_per_second": {"r²SCAN": 3.9, "HSE06": 4.3, "DD-PBE0": 4.3, "HISS": 4.3, "HSE06, relaxed": 4.1}, "range_in_decades": 0.4, "H's_rate_over_D's": 2.0}, "400 °C": {"prefactor_THz": 0.28, "log10_of_the_rate_per_second": {"r²SCAN": 5.5, "HSE06": 5.9, "DD-PBE0": 5.8, "HISS": 6.0, "HSE06, relaxed": 5.7}, "range_in_decades": 0.5, "H's_rate_over_D's": 1.8}}, "notes": ["Its rates, and H's over D's (in r²SCAN), count the other saddle given too, while the barrier and the prefactor beside them are those of r²SCAN's highest alone. A height over it is from single points at both saddles, as the search left them, with spin tested only at a narrow gap. Relaxed HSE06 takes HSE06's."]}, {"hop": "the proton moves to another O", "saddles_on_the_way": 1, "H_moves_Å": [2.18], "film's_change": {"furthest_move": "In by 0.68 Å", "move_over_0.5_Å": "1 In", "bonds_broken": "1 In–O", "bonds_made": "1 In–O"}, "saddle": {"its_unstable_mode_moves_most": "H", "hydrogen": [{"nearest_O_Å": 1.154, "next_O_Å": 1.39, "between_those_O_Å": 2.55, "nearest_O's_metals": "Sn at 2.04 Å (5 O), In at 2.20 Å (6 O), In at 2.50 Å (6 O)", "Bader_charge_e": 0.62}], "imaginary_wavenumber_cm⁻¹": 701}, "end": {"hydrogen_is": "a hydroxyl", "hydrogen": [{"nearest_O_Å": 0.974, "next_O_Å": 2.09, "between_those_O_Å": 2.74, "nearest_O's_metals": "Sn at 2.07 Å (5 O), In at 2.25 Å (6 O), In at 2.36 Å (6 O)", "Bader_charge_e": 0.6}]}, "end_over_the_start_eV": {"r²SCAN": 0.74, "HSE06": 0.7, "DD-PBE0": 0.7, "HISS": 0.64, "HSE06, relaxed": 0.71}, "barrier_eV": {"HSE06": 1.01, "DD-PBE0": 1.02, "HISS": 1.09, "HSE06, relaxed": 1.04}, "barrier's_range_across_methods": {"eV": 0.07, "percent_of_their_mean": 7}, "zero-point_change_eV": -0.09, "rates": {"100 °C": {"prefactor_THz": 8.9, "log10_of_the_rate_per_second": {"r²SCAN": -0.8, "HSE06": -0.7, "DD-PBE0": -0.8, "HISS": -1.7, "HSE06, relaxed": -1.1}, "range_in_decades": 1.0, "H's_rate_over_D's": 3.5}, "250 °C": {"prefactor_THz": 3.4, "log10_of_the_rate_per_second": {"r²SCAN": 2.7, "HSE06": 2.8, "DD-PBE0": 2.7, "HISS": 2.1, "HSE06, relaxed": 2.5}, "range_in_decades": 0.7, "H's_rate_over_D's": 2.5}, "400 °C": {"prefactor_THz": 2.0, "log10_of_the_rate_per_second": {"r²SCAN": 4.6, "HSE06": 4.7, "DD-PBE0": 4.7, "HISS": 4.2, "HSE06, relaxed": 4.5}, "range_in_decades": 0.5, "H's_rate_over_D's": 2.1}}}]}, {"charge": "−1", "start": {"hydrogen_is": "H on metal", "hydrogen": [{"nearest_O_Å": 2.295, "its_metals": "In at 1.83 Å (6 O), In at 2.03 Å (4 O)", "Bader_charge_e": -0.41}]}, "search": "42 relaxations at neighbouring places, 17 NEBs and 18 saddles", "ionising": "It can give electrons to the conduction band, as it becomes a hydroxyl. In r²SCAN the lowest such way found has its top 0.59 eV over the start. That is only an upper bound, and has no rate, since the band lies well over its true edge at this k-point. That way is lower than any hop that was found at this charge, so in r²SCAN it would probably ionise first.", "hops": [{"hop": "H moves among the metals", "saddles_on_the_way": 4, "H_moves_Å": [2.68], "film's_change": {"furthest_move": "O by 1.49 Å", "move_over_0.5_Å": "5 O and 1 In", "bonds_broken": "6 In–O", "bonds_made": "8 In–O"}, "saddle": {"its_unstable_mode_moves_most": "H", "hydrogen": [{"nearest_O_Å": 2.526, "its_metals": "In at 1.97 Å (5 O)", "Bader_charge_e": -0.49}], "imaginary_wavenumber_cm⁻¹": 126}, "end": {"hydrogen_is": "H on metal", "hydrogen": [{"nearest_O_Å": 2.549, "its_metals": "In at 1.84 Å (5 O), In at 2.12 Å (5 O)", "Bader_charge_e": -0.42}]}, "end_over_the_start_eV": {"r²SCAN": 0.03, "HSE06": 0.2, "DD-PBE0": 0.19, "HISS": 0.37, "HSE06, relaxed": 0.13}, "barrier_eV": {"HSE06": 0.71, "DD-PBE0": 0.71, "HISS": 0.79, "HSE06, relaxed": 0.7}, "barrier's_range_across_methods": {"eV": 0.17, "percent_of_their_mean": 24}, "zero-point_change_eV": -0.07, "rates": {"100 °C": {"prefactor_THz": 86.0, "log10_of_the_rate_per_second": {"r²SCAN": 5.5, "HSE06": 4.3, "DD-PBE0": 4.3, "HISS": 3.3, "HSE06, relaxed": 4.5}, "range_in_decades": 2.3, "H's_rate_over_D's": 1.5}, "250 °C": {"prefactor_THz": 60.0, "log10_of_the_rate_per_second": {"r²SCAN": 7.8, "HSE06": 6.9, "DD-PBE0": 6.9, "HISS": 6.2, "HSE06, relaxed": 7.0}, "range_in_decades": 1.6, "H's_rate_over_D's": 1.3}, "400 °C": {"prefactor_THz": 51.0, "log10_of_the_rate_per_second": {"r²SCAN": 9.0, "HSE06": 8.4, "DD-PBE0": 8.4, "HISS": 7.8, "HSE06, relaxed": 8.5}, "range_in_decades": 1.3, "H's_rate_over_D's": 1.2}}}, {"hop": "H moves among the metals", "saddles_on_the_way": 4, "H_moves_Å": [3.05], "film's_change": {"furthest_move": "O by 1.65 Å", "move_over_0.5_Å": "5 O", "bonds_broken": "4 In–O", "bonds_made": "7 In–O"}, "saddle": {"its_unstable_mode_moves_most": "H", "hydrogen": [{"nearest_O_Å": 2.124, "its_metals": "In at 1.74 Å (5 O), In at 1.86 Å (5 O)", "Bader_charge_e": -0.33}], "atoms_within_3.5_Å_of_the_moving_H_xyz": "H 0.00 0.00 0.00; In -0.08 0.74 1.57; In -0.11 0.09 -1.86; O 1.81 0.27 -1.09; O -2.09 0.30 0.81; O -0.07 -2.12 -1.34; O 1.95 1.80 1.25; O -1.64 1.77 -1.75; O 1.26 -0.32 2.89; O 0.37 -2.83 1.65; O -0.36 2.99 1.55; In 2.65 2.13 -0.81", "imaginary_wavenumber_cm⁻¹": 109}, "end": {"hydrogen_is": "H on metal", "hydrogen": [{"nearest_O_Å": 2.412, "its_metals": "In at 1.78 Å (5 O), In at 1.84 Å (5 O)", "Bader_charge_e": -0.44}]}, "end_over_the_start_eV": {"r²SCAN": 0.15, "HSE06": 0.27, "DD-PBE0": 0.27, "HISS": 0.4, "HSE06, relaxed": 0.28}, "barrier_eV": {"HSE06": 1.1, "DD-PBE0": 1.11, "HISS": 1.2}, "barrier's_range_across_methods": {"eV": 0.16, "percent_of_their_mean": 14}, "zero-point_change_eV": -0.03, "rates": {"100 °C": {"prefactor_THz": 9.5, "log10_of_the_rate_per_second": {"HSE06": -1.9, "DD-PBE0": -2.0, "HISS": -3.3}, "range_in_decades": 1.3, "H's_rate_over_D's": 1.1}, "250 °C": {"prefactor_THz": 9.4, "log10_of_the_rate_per_second": {"HSE06": 2.3, "DD-PBE0": 2.3, "HISS": 1.4}, "range_in_decades": 1.0, "H's_rate_over_D's": 1.1}, "400 °C": {"prefactor_THz": 9.5, "log10_of_the_rate_per_second": {"HSE06": 4.7, "DD-PBE0": 4.7, "HISS": 4.0}, "range_in_decades": 0.7, "H's_rate_over_D's": 1.1}}, "notes": ["At the saddle, in r²SCAN, the highest filled level lies over the conduction edge or within 0.3 eV of it, so in a larger cell the band may take its electrons.", "At the saddle, relaxing in HSE06 led to another structure, with a move of 0.7 Å, so that has no value."]}]}], "note_on_the_runs": "A run of rough relaxations has up to four, with the time of all and the steps of the longest.", "run_times": ["rough r²SCAN relaxations of a search, in our DFT code, 16 runs (156 atoms): 165 to 1,657 s each on 4 vCPUs (AMD EPYC, AMD EPYC 9755, Intel Xeon).", "rough r²SCAN bands, with their saddles and descents, in our DFT code, 61 runs (156 atoms): 132 to 4,877 s each on 4 vCPUs (AMD EPYC, AMD EPYC 9755, Intel Xeon).", "r²SCAN saddle search and single point, in our DFT code, 8 runs (156 atoms): 222 to 735 s each on 8 vCPUs (AMD EPYC, AMD EPYC 9755, Intel Xeon).", "a rough r²SCAN saddle and its descents, in our DFT code, 3 runs (156 atoms): 257 to 539 s each on 4 vCPUs (AMD EPYC, AMD EPYC 9755).", "single points in HSE06, DD-PBE0, HISS, with the search for lower states, in our DFT code, 12 runs (156 atoms): 36 to 89 s each on one H100.", "HSE06 saddle search and single point, in our DFT code, 6 runs (156 atoms): 28 to 59 s each on one H100.", "r²SCAN relaxation and single point, in our DFT code, 6 runs (156 atoms): 141 to 510 s each on 8 vCPUs (AMD EPYC, AMD EPYC 9755, Intel Xeon).", "HSE06 relaxation and single point, in our DFT code, 5 runs (156 atoms): 20 to 27 s each on one H100.", "the whole cell's rough r²SCAN force constants, by finite differences, in our DFT code, 10 runs (156 atoms): 137 to 208 s each on one H100.", "HSE06 relaxation and single point, in our DFT code, with no result as it stopped with an error: 3 s on one H100.", "HSE06 relaxation and single point, in our DFT code (156 atoms): 1,103 s on 16 vCPUs (Intel Xeon).", "single points in r²SCAN, HSE06, DD-PBE0, HISS, with the search for lower states, in our DFT code, 3 runs (156 atoms): 37 to 50 s each on one H100."]}